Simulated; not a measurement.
{"formula": "Sr5V3O12Br", "space_group": "P6_3/m", "property": "relaxed structure and formation energy", "method": {"name": "r²SCAN", "program": "dft", "known_error": "On oxides and halides in our tests, it missed measured formation enthalpies by 0.07 eV per atom and volumes by 1% on average. Its competing phases and elements may have used any of our builds. Put on one zero, their energies agreed within 0.13 meV per atom in nine of ten, but about one magnetic run in fifty ended in another state."}, "notes": ["The hull is built from a list of measured and predicted phases of these elements, in the same method. Most of those were relaxed by a learned potential and then loosely by DFT, which in a few left the potential's cell as it was.", "In our tests the cohesive energies of 22 transition metals missed by 0.4 eV per atom on average, and a compound carries its elements' errors in proportion.", "A label such as Sr1 counts that element's sites, in the structure's order.", "Our list of phases has no other structure of this formula, so none was compared.", "In our tests on thirteen oxides of pentavalent V, the gap in r²SCAN was from 13% narrower than the measured one to 30% wider, and more often wider."], "values": {"formation_energy_eV_per_atom": -3.104, "energy_above_hull_meV_per_atom": 0, "cohesive_energy_eV_per_atom": 5.89, "band_gap_eV": 4.25, "gap_is_direct": true, "least_direct_gap_eV": 4.25, "density_g_per_cm3": 4.25, "volume_Å3_per_atom": 16.07, "magnetic_order": "none", "dimensions_of_bonding": 3, "is_polar": false, "nearest_neighbours_Å": {"V–O": 1.7, "Sr–O": 2.43, "Sr–Br": 3.24}, "neighbours": {"Sr1": "9 O (3 at 2.56, 3 at 2.59 and 3 at 2.94 Å)", "Sr2": "6 O (5 at 2.43 to 2.68 and 1 at 3.17 Å) and 2 Br at 3.24 Å [1 more O at 3.65 Å]", "V": "4 O (2 at 1.70, 1 at 1.71 and 1 at 1.72 Å) [VO₄ tetrahedron, angles 106 to 113°]", "O1": "1 V at 1.71 Å and 3 Sr (2 at 2.56 and 1 at 3.17 Å)", "O2": "1 V at 1.72 Å and 3 Sr (1 at 2.43 and 2 at 2.59 Å)", "O3": "1 V at 1.70 Å and 3 Sr (1 at 2.50, 1 at 2.68 and 1 at 2.94 Å)", "Br": "6 Sr at 3.24 Å"}, "shortest_distances_of_other_pairs_Å": {"Sr–V": 3.33, "Sr–Sr": 3.58}, "lowest_mixture_of_other_formulas": [{"formula": "Sr3V2O8", "space_group": "R-3m", "share_of_atoms": 0.619, "formation_energy_eV_per_atom": -3.125, "structure_is_from": "the Materials Project"}, {"formula": "Sr2VO4Br", "space_group": "Pbcm", "share_of_atoms": 0.381, "formation_energy_eV_per_atom": -3.047, "structure_is_from": "the Materials Project"}], "energy_above_that_mixture_meV_per_atom": -8}, "structure": {"cell": {"a": 10.353, "c": 7.271}, "sites": [["Sr", "4f", "1/3", "2/3", 0.0035], ["Sr", "6h", 0.2611, 0.005, 0.25], ["V", "6h", 0.4103, 0.3744, 0.25], ["O", "6h", 0.1531, 0.6598, 0.25], ["O", "6h", 0.532, 0.1343, 0.25], ["O", "12i", 0.0964, 0.3568, 0.5627], ["Br", "2b", 0, 0, 0]], "relaxed_in": "r²SCAN", "before_relaxation": {"source": "a calculated one from the Materials Project", "space_group": "P6_3/m", "cell": {"a": 10.456, "c": 7.381}, "sites": [["Sr", "4f", "1/3", "2/3", 0.0025], ["Sr", "6h", 0.2597, 0.0006, 0.25], ["V", "6h", 0.406, 0.3714, 0.25], ["O", "6h", 0.1568, 0.6671, 0.25], ["O", "6h", 0.5322, 0.1319, 0.25], ["O", "12i", 0.0969, 0.3529, 0.5628], ["Br", "2b", 0, 0, 0]]}}, "notes_on_the_results": {"notes": ["DFT reaches this structure both by itself and after a learned potential has taken the relaxation's first steps. No distortion of lower symmetry was looked for, except any that an order of spins or orbitals brings, so the crystal may be unstable against one.", "Through its 9 O, Sr1 shares faces with 2 Sr, edges with 6 Sr and 3 V, and corners with 3 V. Through its 6 O and 2 Br, Sr2 shares edges with 10 Sr and 1 V, and corners with 2 Sr and 4 V. Through its 4 O, V shares edges with 3 Sr, and corners with 6 Sr.", "The formation energy is relative to fcc Sr (ferromagnetic in r²SCAN, unlike the real metal; the moments lower that metal by about 8 meV per Sr atom), bcc V, O₂ molecules and solid Br₂.", "The relaxed crystal is itself among the listed phases, one from the Materials Project, and the Materials Project or the COD lists a sample in its space group.", "No moments survive from a start with parallel spins.", "The band gap is direct, at Γ. The conduction bands are as low at a point near k = (0, 0, 0.22), to within 0.01 eV. Here k is in the reciprocal axes of the conventional cell."]}, "run_times": {"relaxation_and_ground_state": ["The learned potential PET-OMat, first guess at the structure, which DFT may not use (42 atoms): 14 s on 4 vCPUs (AMD EPYC).", "r²SCAN single point, 3 runs (42 atoms): from 13 s (80 k-points) to 25 s (36 k-points, spin-polarised) on 16 vCPUs (AMD EPYC), summing to 54 s.", "r²SCAN relaxation, 2 runs (42 atoms): 13 s (12 k-points, 6 steps) and 25 s (36 k-points, 7 steps) on 16 vCPUs (AMD EPYC).", "r²SCAN single point with band energies, 2 runs (42 atoms, 36 k-points): 18 s (bands at 16 k-points) and 23 s (bands at 29 k-points) on 16 vCPUs (AMD EPYC).", "Together these used 36 vCPU-minutes."]}}